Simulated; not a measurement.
{"property": "capture of carriers at a defect's level", "host": "crystalline InGaZnO₄, with Ga and Zn ordered in rows", "formula": "InGaZnO4", "space_group": "P2/m", "defect": "an interstitial F next to an interstitial F", "symbol": "F_i–F_i", "level": "(0/-1)", "method": "Every value is calculated by DFT, and not measured, in our plane-wave PAW DFT code. Each is under its method's name: the screened hybrid HSE06; DD-r²SCAN, which is r²SCAN with a share of 1/ε∞ = 0.247 of unscreened exact exchange; the middle-range hybrid HISS; or plain r²SCAN, whose gap is too narrow. The cell has 168 sites, on r²SCAN's lattice, with one mean-value k-point and smooth cutoffs centred on 510 eV (HSE06 and HISS) and 570 eV (DD-r²SCAN and r²SCAN). Each charge's start came from a search of many sites, shapes and spins in r²SCAN and HSE06, on an earlier build. HSE06 relaxed those starts. To find two states that a downhill path joins, one charge's structure is then given the other charge and relaxed. Each method relaxed both states at those spins, and followed each along the line through the minima, with closed shells kept unpolarised. Lower electronic states were searched for at both minima's structures, and not at the other points. The points take a looser SCF tolerance than the default, which moved a test's energy by under 0.2 meV. Where the carrier leaves its orbital on the defect, the difference of the two curves is extended as a straight line. Levels have Kumagai and Oba's correction (Phys. Rev. B 89, 195205), and count from that method's own band edges. The ions beyond the cell are added, as a second vibration that a point charge displaces, to the relaxation energies, Huang–Rhys factors, light, barriers and cross-sections. Cross-sections follow Alkauskas, Yan and Van de Walle (Phys. Rev. B 90, 075202), on each method's anharmonic curves. All take HSE06's electron–phonon coupling with the bands within 26 meV of the edge, uncorrected for the cell's charge, and a point charge's Sommerfeld factor at HSE06's harmonic mean mass. That analysis is by our own code. There is no spin–orbit coupling, dispersion term, vibrational entropy or narrowing of the gap by vibrations.", "lab_check": {"result": "This kind missed most of the marks that were set before it was compared with measurements. Only its levels passed. The figures are HSE06's, mostly for Si, Ge and GaN, and no gate oxide or silicon nitride was checked.", "levels": "Passed in HSE06 and DD-r²SCAN, and missed in the other two. 55 of 57 were found, and missed by 0.13 eV on average (10% of the gap), and by up to 0.67. DD-r²SCAN's missed by 0.13, HISS's by 0.18 and r²SCAN's by 0.28. Differences within a host missed by 0.14 eV, which is 90% of their mean size, though those over 0.2 eV had the right sign in 93% of pairs. The only three in oxides (Ga₂O₃ and ZnO) were all about 0.4 eV too shallow (34 to 71% of their depth). HSE06's gaps of GaN and AlN are 8% too narrow, and the other hybrids' 5 to 16% too wide. Oxides' gaps may be further off.", "relaxation_energies": "Missed. 20 were too large by 0.17 eV on average (53% of the measured mean), as an offset and not a factor, and the other hybrids' were larger still. In GaN about 0.07 eV of that comes from how the measured ones are defined. Changes within a host were good to 28%, and those over 0.1 eV had the right sign in 96% of pairs. Ten phonon energies were 37% too low, largely as they leave out the ions beyond the cell.", "light": "Missed. All 16 energies were too low, by 0.45 eV on average (17%; DD-r²SCAN's missed by 12% and HISS's by 11%) and by up to 1.3 in ZnO, though changes over 0.2 eV within a host all had the right sign. Ten widths in GaN were within 11% on average, but their order was unreliable.", "cross_sections": "Missed badly. 30 of 44 got a value. The 16 that release under three times their relaxation energy were off by a median factor of 10, and by up to 10⁵. The other 14 were off by a median factor of about 6,000, and by up to 10¹⁰ or more, nearly all too low, as were all 7 at attractive centres.", "barriers": "Missed. The cross-sections' own had a value for only 11, which missed by 0.02 eV on average, or as much as their size. Of the 16 classical barriers on the curves, 8 were under 0.1 eV, and the rest were 0.12 to 2.3 eV. So a high barrier or a small cross-section here doesn't show that the real capture is slow."}, "known_error": "A random sample, of 69 levels of 25 defects, was repeated in HSE06 in a cell about twice as large, at one k-point. In gaps over 2 eV the levels moved by 0.3% of the gap on average, the relaxation energies by 1.5% of their mean and the barriers by 5% of theirs. In narrower gaps those were 1.3%, 7% and 27%, the last mostly in a few cases. Cross-sections typically moved under twofold, but at worst by over 10⁵ (in Ge). By the later, fuller set of those repeats, about one in nine distances between the minima, and one in seven Huang–Rhys factors, moved by 10% or more. Searching 26 crossings in all coordinates changed their barriers by about 20% of their mean, and lowered 5 by over 0.1 eV. In a small cell, VASP's HSE06 repeated 172 sums of the two relaxation energies to 0.3% of their mean in the wider gaps, and to 0.5% in the narrower. In one more it ended in another electronic state, and was 55% higher. A barrier that rests on an extended curve is rough. Searching 61 defects again, with three times the random moves, found a lower state at 7 of their 183 stable charges (4%).", "definitions": "Q is the mass-weighted distance along the straight line from the higher charge's minimum (x = 0) to the lower's (x = 1). A charge's relaxation energy is its energy at the other's structure above its own minimum. Its phonon energy is from the cell's curvature along Q about that minimum, and its Huang–Rhys factor counts the phonons in its relaxation. A barrier on the curves is the least classical energy at which the two states meet, with the carrier at its band's edge. Tunnelling or a crossing off the line can make a real activation energy far lower, and a repulsive centre's field adds to it. Marcus's is (released − λ)²/4λ, for the mean relaxation energy λ, where the two are within twofold. A capture is inverted if it releases more than the final charge's relaxation energy. Light's energies are vertical ones, between the level and that band's edge. They're given where they lie in the gap and both charges keep the carrier on the defect, and don't show that it glows. A width is at half height, for a Gaussian. It takes one vibration along the line for all those in the cell, and so is narrower than they would give wherever soft and stiff ones both take part. A cross-section is for direct capture by many phonons alone, into one final structure, and is the coefficient over √(3kT/m), with the density-of-states mass. It leaves out capture through excited or hydrogen-like states, other vibrations, Auger capture and light, so a real one can be far larger. The carrier is taken to be in its band, though many oxides trap holes by themselves. A host's atom between the sites, with an empty site beside it, has sometimes just swung aside by about 1 Å, with its bonds whole. A small v is a vacancy.", "notes_with_values_in_HSE06_unless_they_name_another_method": ["Some of these results are doubtful; see the notes after them."], "band_gap_eV": {"HSE06": 3.02, "DD-r²SCAN": 4.08, "HISS": 4.04, "r²SCAN": 1.79}, "level_above_valence_band_eV": {"HSE06": 1.51, "DD-r²SCAN": 1.85, "HISS": 2.1, "r²SCAN": 0.21}, "distance_between_the_minima_u½Å": {"HSE06": 10.86, "DD-r²SCAN": 10.51, "HISS": 10.73, "r²SCAN": 10.99}, "longest_move_of_an_atom_Å": {"HSE06": 1.74, "DD-r²SCAN": 1.76, "HISS": 1.8, "r²SCAN": 1.69}, "part_of_each_relaxation_energy_from_ions_beyond_the_cell_eV": 0.26, "states": [{"charge": 0, "net_spin_μB": 0, "structure_in_HSE06": "One F lies between the sites, with 1 Ga at 1.82 Å, 2 Zn at 2.01 to 2.18 Å, 1 F at 2.23 Å and 2 O at 2.30 to 2.36 Å. One F lies 0.53 Å from a 4-fold site of O, with 1 Ga at 1.81 Å, 1 Zn at 2.19 Å and 1 F at 2.23 Å. One O lies 0.91 Å from a 4-fold site of O, with 1 O at 1.43 Å, 1 Ga at 1.83 Å and 1 In at 2.42 Å. Of the host's other atoms, these have drawn apart: Ga–O from 1.87 to 2.81 Å.", "relaxation_is_a_rough_one_from_an_extended_curve_in": "r²SCAN", "relaxation_energy_eV": {"HSE06": 2.24, "DD-r²SCAN": 2.56, "HISS": 3.2, "r²SCAN": 0.73}, "phonon_energy_meV": {"HSE06": 29, "DD-r²SCAN": 31, "HISS": 32, "r²SCAN": 27}, "Huang_Rhys_factor": {"HSE06": 71.0, "DD-r²SCAN": 78.0, "HISS": 97.0, "r²SCAN": 21.0}}, {"charge": -1, "net_spin_μB": 1, "structure_in_HSE06": "One O lies between the sites, with 2 Ga at 1.91 Å, 1 Zn at 2.24 Å and 2 O at 2.41 to 2.45 Å. One F lies between the sites, with 1 Ga at 1.88 Å, 2 Zn at 1.99 to 2.27 Å and 2 O at 2.41 to 2.45 Å. One F lies between the sites, with 1 Ga at 1.89 Å, 2 Zn at 2.00 to 2.29 Å and 2 O at 2.42 to 2.45 Å.", "relaxation_is_a_rough_one_from_an_extended_curve_in": "HSE06, DD-r²SCAN, HISS and r²SCAN", "relaxation_energy_eV": {"HSE06": 6.14, "DD-r²SCAN": 6.53, "HISS": 7.04, "r²SCAN": 5.04}, "phonon_energy_meV": {"HSE06": 49, "DD-r²SCAN": 51, "HISS": 51, "r²SCAN": 49}, "Huang_Rhys_factor": {"HSE06": 120.0, "DD-r²SCAN": 130.0, "HISS": 140.0, "r²SCAN": 100.0}}], "electron_capture": {"reaction": "F_i–F_i(0) + e⁻ → F_i–F_i(-1)", "centre": "neutral", "energy_released_eV": {"HSE06": 1.51, "DD-r²SCAN": 2.23, "HISS": 1.94, "r²SCAN": 1.58}, "barrier_rests_on_an_extended_curve_in": "DD-r²SCAN", "no_cross_section": "No usable electron–phonon coupling was obtained."}, "hole_capture": {"reaction": "F_i–F_i(-1) + h⁺ → F_i–F_i(0)", "centre": "attractive", "energy_released_eV": {"HSE06": 1.51, "DD-r²SCAN": 1.85, "HISS": 2.1, "r²SCAN": 0.21}, "barrier_rests_on_an_extended_curve_in": "r²SCAN", "barrier_on_the_curves_eV": {"r²SCAN": "0.3 to 0.4, by where the extension begins"}, "no_cross_section": "No usable electron–phonon coupling was obtained."}, "agreement_between_methods": {"the_level_lies": {"in the gap's lower half": "HSE06, DD-r²SCAN and r²SCAN", "in the gap's upper half": "HISS"}, "the_lower_barrier_on_the_curves_is": {"the hole's": "HSE06, DD-r²SCAN and HISS"}, "the_electron's_capture_is": {"not inverted": "HSE06, DD-r²SCAN, HISS and r²SCAN"}, "the_hole's_capture_is": {"not inverted": "HSE06, DD-r²SCAN, HISS and r²SCAN"}, "range_of_λ_among_the_hybrids_as_percent_of_its_mean": 20}, "atoms_in_HSE06": {"orbital_that_takes_the_carrier": "By Löwdin's projections at x = 0.5 and one k-point, which can make like atoms differ, it has 45% on O1 (mostly p) and 40% on O2 (mostly p), and 1% on the half of the atoms that is furthest from the defect.", "bonds_and_near_distances_that_change_most_Å_from_0_to_-1": ["Ga1–O1 3.634 → 1.908", "O1–In1 2.422 → 3.531", "O2–O1 1.432 → 2.411", "Ga2–O2 2.813 → 1.923", "Zn1–F2 2.187 → 1.997", "In1–O4 2.398 → 2.212"], "columns": "atom | place at x = 0, in Å from the defect's middle | move to x = 1, in Å | moments at x = 0 and 1, in μB | Bader charges likewise", "nearest_atoms": ["F1 | 0.88 1.30 0.51 | -0.05 -0.28 -0.30 | 0.00 0.00 | -0.79 -0.81", "F2 | 1.13 -0.86 0.03 | 0.95 -0.31 0.16 | 0.00 0.00 | -0.81 -0.81", "O1 | -2.01 -0.44 -0.54 | 1.55 -0.75 0.25 | 0.00 0.74 | -0.73 -0.84", "O2 | -3.05 -0.75 0.40 | 0.43 0.42 -0.04 | 0.00 0.05 | -0.72 -1.31", "Ga1 | 0.84 -2.65 -0.09 | -0.01 0.08 0.08 | 0.00 0.01 | 2.02 2.06", "Ga2 | -0.78 0.85 -0.08 | -0.22 -0.22 0.05 | 0.00 0.01 | 2.04 2.06", "Zn1 | 2.68 0.67 -0.12 | 0.08 0.01 -0.01 | 0.00 0.00 | 1.41 1.41", "Zn2 | 0.91 3.40 -0.07 | -0.08 -0.13 0.00 | 0.00 0.00 | 1.40 1.40", "Zn3 | -2.53 -2.64 -0.16 | 0.14 0.33 0.06 | 0.00 0.02 | 1.39 1.39", "O3 | 2.75 2.62 0.30 | -0.06 -0.01 0.02 | 0.00 0.00 | -1.33 -1.33", "O4 | -0.56 0.67 -1.97 | -0.30 -0.08 -0.03 | 0.00 0.04 | -1.32 -1.31", "O5 | -1.02 2.66 0.20 | -0.04 -0.14 0.00 | 0.00 0.00 | -1.34 -1.33", "In1 | -2.45 -0.47 -2.92 | -0.03 0.01 -0.17 | 0.00 0.00 | 2.00 1.97", "O6 | -0.96 0.41 1.92 | 0.11 0.06 0.18 | 0.00 0.00 | -1.33 -1.34", "O7 | 0.82 -2.45 -1.99 | 0.04 0.01 0.01 | 0.00 0.04 | -1.33 -1.30", "O8 | -0.80 -3.41 0.27 | -0.01 -0.11 0.08 | 0.00 0.04 | -1.33 -1.32"]}, "curves_in_HSE06": {"columns": "x | Q in u½Å | the cell's energy in eV above its own minimum, of F_i–F_i(0) | of F_i–F_i(-1). Brackets mark a point that the curve leaves out, as one charge's electrons are changing their state there or before it, and a dash one that wasn't obtained.", "points": ["-0.50 | -5.38 | 2.745 | (5.127)", "-0.35 | -3.82 | 1.377 | (3.771)", "-0.21 | -2.33 | 0.564 | (2.966)", "-0.10 | -1.09 | 0.135 | (2.541)", "0.00 | 0.00 | 0.000 | (2.409)", "0.10 | 1.09 | 0.139 | (2.548)", "0.20 | 2.17 | 0.530 | (2.935)", "0.30 | 3.26 | 1.070 | (3.441)", "0.40 | 4.35 | 1.616 | 3.291", "0.50 | 5.43 | 2.036 | 2.679", "0.60 | 6.52 | 2.263 | 1.999", "0.70 | 7.60 | 2.300 | 1.315", "0.80 | 8.69 | 2.189 | 0.703", "0.90 | 9.78 | 2.019 | 0.222", "1.00 | 10.86 | 1.983 | 0.000", "1.08 | 11.78 | 2.280 | 0.241", "1.13 | 12.28 | 2.665 | 0.632", "1.18 | 12.86 | 3.452 | 1.448", "1.23 | 13.40 | (4.627) | 2.660"]}, "host_crystal": {"primitive_cell_Å": ["6.6346 0.0248 0.0275", "-1.6479 2.8543 0.0000", "1.6985 0.9806 8.6074"], "supercell_matrix": [[-2, -3, 1], [0, 3, -1], [-1, -3, -1]], "nearest_image_Å": 13.2, "means_over_directions_in_r²SCAN": {"optical_permittivity": 4.05, "static_permittivity": 11.9, "mean_longitudinal_optical_phonon_meV": 70}, "masses_of_one_band_and_valley_in_HSE06": {"electron": {"density_of_states": 0.25, "harmonic_mean": 0.25}, "hole": {"density_of_states": 2.1, "harmonic_mean": 1.7}}}, "notes_on_the_results": {"notes_with_values_in_HSE06_unless_they_name_another_method": ["This F_i–F_i(0) lies 0.64 eV above the lowest that was found at that charge, and so is metastable. The level between the two charges' lowest states is at 2.15 eV from the valence band's edge.", "At the other charge's structure F_i–F_i(0) has a lower electronic state than the one whose values are given: by 0.64 eV in HSE06 (net spin 2 μB), 0.91 eV in DD-r²SCAN (net spin 2 μB) and 0.97 eV in HISS (net spin 2 μB).", "In F_i–F_i(0) an atom has taken another's site.", "F_i–F_i(-1) is never the lowest charge (a negative U), by at least 0.18 eV: 0 and -2 are equal at 1.96 eV from the valence band's edge.", "In HSE06, DD-r²SCAN and r²SCAN a curve has a hump between the minima, so the straight line is a poor path, and its barriers, phonon energies and cross-sections may be far off.", "In HISS an atom moves by over 0.6 Å, so one straight vibration describes the change only roughly."]}, "run_times": ["HSE06 relaxation and search for lower electronic states in our DFT code, 4 runs (170 atoms): 24 to 46 s each on one H100.", "HSE06 in our DFT code: both charges' relaxations, the points of both curves, and the searches for lower electronic states (170 atoms): 360 s on one H100.", "HSE06 relaxation of the perfect supercell, and band edges in the primitive cell, in our DFT code (168 atoms): 20 s on one H200.", "DD-r²SCAN in our DFT code: both charges' relaxations, the points of both curves, and the searches for lower electronic states (170 atoms): 554 s on one H100.", "DD-r²SCAN relaxation of the perfect supercell, and band edges in the primitive cell, in our DFT code (168 atoms): 20 s on one H200.", "HISS in our DFT code: both charges' relaxations, the points of both curves, and the searches for lower electronic states (170 atoms): 508 s on one H100.", "HISS relaxation of the perfect supercell, and band edges in the primitive cell, in our DFT code (168 atoms): 41 s on one H200.", "r²SCAN in our DFT code: both charges' relaxations, the points of both curves, and the searches for lower electronic states (170 atoms): 1,883 s on 32 vCPUs (AMD EPYC 9755).", "r²SCAN relaxation of the perfect supercell, and band edges in the primitive cell, in our DFT code (168 atoms): 36 s on 32 vCPUs (AMD EPYC)."]}